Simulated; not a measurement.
{"property": "core-level binding energies and their shifts (XPS)", "surface": "Ir(111), with a quarter layer of O in fcc hollows (2×2)", "species": "TiF4 (titanium tetrafluoride), adsorbed whole. Its Ti is bonded to 1 O of the surface; 2 of its F are each bonded to 1 Ir of the surface. Within the slab 2 Ir–O bonds opened.", "structure_from": "r²SCAN+rVV10 in our DFT code relaxed it, after a search with a learned potential. It's the lowest structure found in which the adsorbate stays whole, and its reactions, which may lead lower, weren't searched for. In that functional it lies at -0.85 eV from the clean slab and the free adsorbate.", "series": ["Core levels after adsorption of compounds of Ti on Ir(111), with a quarter layer of O in fcc hollows (2×2), changing the ligands", "Core levels after adsorption of the compounds MF4 on Ir(111), with a quarter layer of O in fcc hollows (2×2), changing the central atom M"], "slab": "The slab was cut from the bulk crystal, with 4 atomic layers. The lowest 2 are held at the bulk's places. Here its cell has 64 Ir, 4 O, Ti and 4 F in all, on 1.02 nm², which makes 0.98 of the added species per nm².", "definition": "A binding energy is the energy that takes one electron out of that atom's core shell, with the other electrons relaxed and the nuclei held, as in the main line of an X-ray photoelectron spectrum (XPS). It counts from the Fermi level. For a shift from a gas, the clean face's work function is added. A shift is this line less the other, so that a positive one is a higher binding energy. Its initial-state part is the change in the depth of the shell's Kohn–Sham level without a hole, and its final-state part is the rest, which is negative where the hole is better screened. Satellites, multiplets and vibrations are left out.", "method": "Plane-wave PAW DFT in VASP 6.6.1, in r²SCAN, RPBE and PBEsol, all on that one structure, with a cutoff of 450 eV, real-space projectors, Gaussian smearing of 0.15 eV, a shifted 3×3 mesh, and the Coulomb kernel cut off across the vacuum. The PAW files are Ir, O, Ti_sv and F. Each energy is the difference of two self-consistent total energies, with and without the hole (ΔSCF). The hole is spherical and has no spin, and the rest of the core is frozen. The runs have no spin. The electron goes to the Fermi level. Our own classical correction, for a charge and its mirror image with the calculated dipole, takes out the repulsion of the hole's periodic images. Charges are Bader's, from critic2, and count the hole's own. They're only a rough guide to a shift, since a hole makes its atom's basin swell, and the border between two atoms of one element moves easily. So a species' gain of Bader electrons overstates what the hole draws from the slab, most of all where its atom is bonded to the surface. A bond here is a distance within about 0.4 Å of the sum of two covalent radii.", "scale": "The calculation gives only differences, so each functional is made to match one measured line of each element, which no shift depends on: Ti 2p3/2 at 453.8 eV from the Fermi level in titanium (as given by the X-Ray Data Booklet); F 1s at 694.31 eV in HF gas (as given by Beach, 1985); Ir 4f7/2 at 60.8 eV from the Fermi level in iridium (as given by the X-Ray Data Booklet); O 1s at 539.9 eV in H2O gas (as given by Ozaki et al., 2016).", "known_errors": "Our lab check was on faces of metals, clean and with atoms or small molecules. r²SCAN missed 19 measured shifts of the substrate's own top atoms by 0.07 eV on average, or 20% of their mean size (RPBE by 0.06 eV and PBEsol by 0.06 eV), and by 0.1 at most, and had the right sign in 15 of the 15 of 0.2 eV or more. It missed 34 binding energies by 0.20 eV on average, or 0.05% (RPBE by 0.26 eV and PBEsol by 0.27 eV), and by 0.7 at most. In a change of those from one species or surface to another it missed by 0.29 eV, or 23% of the changes' mean size. That met our own marks. It had no case like this one, with such a species on this sort of substrate, so these values' errors may be larger. A transition metal's own line in a compound is less sure: r²SCAN missed 6 measured shifts of Ti, Cr, Fe and Co between gases by 0.45 eV on average, or 18% (HSE06 by 0.30 eV). The scale of Ti is set in a metallic crystal, and carries over to other materials less well. On such scales r²SCAN's binding energies of gases were off from measurements by -0.1 to +0.1 eV for Sn, -1.2 to -0.3 eV for Ti, -1.1 to -0.3 eV for Cr, +0.3 to +0.4 eV for Fe and +0.2 to +0.9 eV for Co (at most 0.3%), and no other element was tested. A distance between such a line and another element's has that error too, and shifts between like compounds should be surer. On the molecules by which we chose the PAW files, r²SCAN's shifts differed on average from those of all-electron PySCF, whose whole core relaxes, by 0.09 eV for Ti (3%; 3 molecules; 0.10 eV in the final-state part alone), 0.03 eV for F (3%; 8 molecules; 0.01 eV in the final-state part alone) and 0.03 eV for O (2%; 8 molecules; 0.05 eV in the final-state part alone). No all-electron calculation has tested the frozen core of Ir. In tests on Al, Cu or Ru, a line moved by 0.02 eV on average and 0.07 at most with the holes twice as far apart, at the same coverage (6 holes, in PBEsol); by 0.01 eV on average and 0.02 at most with a finer k-mesh (6 holes, in PBEsol); by 0.04 eV on average and 0.14 at most with a cutoff of 600 eV and exact projectors (6 holes, in r²SCAN). At the top of a tall species the holes' distance moved one by 0.11 eV. No thicker slab of a metal was tested. No shift of a surface species from a free molecule was checked against measurements, and such a one also has the error of the face's vacuum level. The lines are for this coverage, and include the field of the species in the other cells. In three PBEsol tests outside metals, a quarter of the coverage moved a line by 0.14 to 0.37 eV, or 14 to 27% of the species' change to the vacuum level. A line also depends on its structure: bonds 0.02 Å shorter moved one molecule's Hf 4f by 0.22 eV.", "doubts_on_the_structure": ["It counts as whole, but has 1 Ti–F bond stretched by over 18%, and so has gone part of the way to a reaction."], "substrate": {"about": "Its own lines are of a hole in a supercell of 64 atoms of the bulk crystal, at the slab's calculated lattice. The scales' crystals have lattices of their own, so even a pure metal's line can differ a little from the one that sets its scale.", "binding_energy_eV": {"Ir 4f7/2": {"r²SCAN": 60.81, "RPBE": 60.81, "PBEsol": 60.81}}, "clean_face's_work_function_eV": {"r²SCAN": 5.71, "RPBE": 5.47, "PBEsol": 5.73}, "work_function_with_the_species_in_r²SCAN_eV": 6.7}, "lines": [{"line": "Ti 2p3/2", "atom": "Ti1", "which_is": "Ti in TiF4, bonded to 4 F, and to O of the surface", "atoms_like_it_with_itself": 1, "bond_lengths_ang": {"F": [1.76, 1.78, 1.93, 2.08], "surface O": [1.77]}, "height_over_the_clean_face's_outermost_heavy_atom_ang": 1.7, "doubt": "So cases with and without spin compare poorly.", "binding_energy_eV": {"RPBE": 456.12, "PBEsol": 456.04}, "shifts": [{"from": "free TiF4's Ti bonded to 4 F", "eV": {"RPBE": -5.33, "PBEsol": -5.16}, "initial-state_part_in_r²SCAN_eV": -1.38, "final-state_part_in_r²SCAN_eV": -4.01}], "in_r²SCAN": {"bader_charge_without_and_with_the_hole_e": [2.34, 2.08], "species'_gain_of_bader_electrons_with_the_hole": 1.01, "correction_for_the_hole's_images_already_included_eV": -0.01}}, {"line": "F 1s", "atom": "F2", "which_is": "F in TiF4, bonded to Ti, and to Ir of the surface", "atoms_like_it_with_itself": 1, "bond_lengths_ang": {"Ti": [2.08], "surface Ir": [2.06]}, "height_over_the_clean_face's_outermost_heavy_atom_ang": 0.8, "binding_energy_eV": {"r²SCAN": 683.17, "RPBE": 683.16, "PBEsol": 683.28}, "shifts": [{"from": "free TiF4's F bonded to Ti", "eV": {"r²SCAN": -3.94, "RPBE": -3.99, "PBEsol": -3.8}, "initial-state_part_in_r²SCAN_eV": -0.93, "final-state_part_in_r²SCAN_eV": -3.01}], "in_r²SCAN": {"bader_charge_without_and_with_the_hole_e": [-0.66, -0.02], "species'_gain_of_bader_electrons_with_the_hole": 0.43, "correction_for_the_hole's_images_already_included_eV": -0.02}}, {"line": "F 1s", "atom": "F3", "which_is": "F in TiF4, bonded to Ti, and to Ir of the surface", "atoms_like_it_with_itself": 1, "bond_lengths_ang": {"Ti": [1.93], "surface Ir": [2.14]}, "height_over_the_clean_face's_outermost_heavy_atom_ang": 0.9, "binding_energy_eV": {"r²SCAN": 683.63, "RPBE": 683.59, "PBEsol": 683.69}, "shifts": [{"from": "free TiF4's F bonded to Ti", "eV": {"r²SCAN": -3.49, "RPBE": -3.56, "PBEsol": -3.39}, "initial-state_part_in_r²SCAN_eV": -0.45, "final-state_part_in_r²SCAN_eV": -3.04}], "in_r²SCAN": {"bader_charge_without_and_with_the_hole_e": [-0.67, -0.03], "species'_gain_of_bader_electrons_with_the_hole": 0.45, "correction_for_the_hole's_images_already_included_eV": -0.02}}, {"line": "F 1s", "atom": "F4", "which_is": "F in TiF4, bonded to Ti", "atoms_like_it_with_itself": 2, "bond_lengths_ang": {"Ti": [1.78]}, "height_over_the_clean_face's_outermost_heavy_atom_ang": 2.3, "binding_energy_eV": {"r²SCAN": 683.03, "RPBE": 683.07, "PBEsol": 683.09}, "shifts": [{"from": "free TiF4's F bonded to Ti", "eV": {"r²SCAN": -4.08, "RPBE": -4.08, "PBEsol": -3.99}, "initial-state_part_in_r²SCAN_eV": -1.77, "final-state_part_in_r²SCAN_eV": -2.31}], "in_r²SCAN": {"bader_charge_without_and_with_the_hole_e": [-0.63, 0.03], "species'_gain_of_bader_electrons_with_the_hole": 0.48, "range_of_the_like_atoms'_initial-state_shifts_from_this_one_eV": [0.0, 0.3], "correction_for_the_hole's_images_already_included_eV": -0.13}}, {"line": "Ir 4f7/2", "atom": "Ir5", "which_is": "surface Ir bonded to 9 Ir, and to F of the species", "atoms_like_it_with_itself": 2, "bond_lengths_ang": {"Ir": "2.66 to 2.75", "species F": [2.06]}, "height_over_the_clean_face's_outermost_heavy_atom_ang": -1.2, "binding_energy_eV": {"r²SCAN": 60.59, "RPBE": 60.59, "PBEsol": 60.61}, "shifts": [{"from": "the substrate's own line", "eV": {"r²SCAN": -0.21, "RPBE": -0.21, "PBEsol": -0.2}, "initial-state_part_in_r²SCAN_eV": -0.22, "final-state_part_in_r²SCAN_eV": 0.01}], "in_r²SCAN": {"bader_charge_without_and_with_the_hole_e": [0.23, 0.05], "range_of_the_like_atoms'_initial-state_shifts_from_this_one_eV": [0.0, 0.18], "correction_for_the_hole's_images_already_included_eV": 0.0}}, {"line": "O 1s", "atom": "O6", "which_is": "surface O bonded to Ir, and to Ti of the species", "atoms_like_it_with_itself": 1, "bond_lengths_ang": {"Ir": [1.97], "species Ti": [1.77]}, "height_over_the_clean_face's_outermost_heavy_atom_ang": 0.7, "binding_energy_eV": {"r²SCAN": 529.12, "RPBE": 529.21, "PBEsol": 529.38}, "in_r²SCAN": {"bader_charge_without_and_with_the_hole_e": [-0.93, -0.65], "correction_for_the_hole's_images_already_included_eV": -0.03}}], "agreement_of_the_functionals": {"shifts_whose_sign_they_agree_on": 5, "shifts_whose_sign_they_disagree_on": 0, "their_mean_span": "0.14 eV, or 4% of the shifts' mean size"}, "clean_face's_top_atoms'_binding_energies_in_r²SCAN_eV": ["O bonded to 3 Ir, 0.0 Å deep: 530.22", "Ir bonded to O and 9 Ir, 1.2 Å deep: 60.71", "Ir bonded to 9 Ir, 1.3 Å deep: 60.08", "Ir bonded to 12 Ir, 3.4 Å deep: 60.88"], "structure": {"about": "In Å, with z along the outward normal. The atoms with lines are numbered, and the rest of the species and the slab's nearest atoms follow.", "cell_ang": [[10.844, 0.0, 0.0], [-5.422, 9.391, 0.0], [0.0, 0.0, 22.0]], "atoms": ["Ti1 0.00 0.00 0.00", "F2 -1.72 -0.74 -0.90", "F3 -0.71 1.59 -0.84", "F4 1.34 1.02 0.57", "Ir5 -1.83 -0.84 -2.95", "O6 0.92 -1.14 -0.99", "F -0.55 -0.72 1.51", "Ir 0.91 -0.87 -2.94", "Ir -0.49 1.54 -2.97", "Ir -0.47 -0.07 -5.10", "Ir -1.83 -2.39 -5.14", "Ir -3.17 -0.06 -5.15", "Ir -3.26 -3.16 -2.91", "Ir -4.56 -0.91 -2.92", "Ir -3.18 1.56 -2.95", "Ir -0.44 -3.22 -2.95", "Ir 2.21 -3.20 -2.94", "Ir -1.85 3.83 -2.94", "O -4.55 0.71 -1.70", "O -1.86 -3.97 -1.69", "Ir 3.58 -0.82 -2.99", "Ir 0.89 3.83 -2.99"]}, "run_times": ["the ground state of a slab in VASP, in PBEsol and then RPBE and then r²SCAN (73 atoms): 1,966 s on 16 vCPUs (Intel Xeon).", "a core hole of a slab in VASP, in PBEsol and then RPBE and then r²SCAN, 6 runs (73 atoms): 1,638 to 3,841 s each on 16 vCPUs (AMD EPYC, Intel Xeon)."]}